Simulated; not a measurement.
{"formula": "Mn2NbV3(PO4)6", "space_group": "P1", "property": "effective masses", "method": {"name": "r²SCAN+U without spin–orbit coupling or phonons, as the bare bands' conductivity masses, averaged over each edge's carriers at 300 K", "program": "The DFT code and BoltzTraP2 26.3.1"}, "notes": ["A carrier's mass is the harmonic mean over directions.", "The distance to the next band is the least at one k-point, among the states within 0.1 eV of the edge.", "The moments are held in their order, which a real crystal may have lost at 300 K. Another order, even of nearly the same energy, can halve or double a heavy mass.", "Values are capped at 50 mₑ. A heavier mass is only rough, and the interpolation's noise can make it far too light.", "These masses can depend strongly on the U, and with the same U two codes differed by a quarter in one of our tests. Real carriers in such a crystal may hop as small polarons, which are left out.", "The remaining notes are on the crystal's structure and ground state.", "In our tests on oxides, the gap in r²SCAN with a U missed measured ones by 0.5 eV on average, and was about as often too wide as too narrow.", "r²SCAN+U can choose the wrong magnetic order, or give one to a crystal that really has none.", "With a U, an order of the d orbitals can distort a crystal far more than it really does."], "caution": "Some of these results are doubtful; see the notes after them.", "structure": {"cell": {"a": 8.579, "b": 8.595, "c": 8.612, "alpha": 119.6, "beta": 90.27, "gamma": 119.86}, "sites": [["Mn", "1a", 0, 0, 0], ["Mn", "1a", 0.4971, 0.0063, 0.5045], ["Nb", "1a", 0.8531, 0.2975, 0.1502], ["V", "1a", 0.1392, 0.7205, 0.8632], ["V", "1a", 0.3531, 0.2908, 0.6462], ["V", "1a", 0.6396, 0.7273, 0.3638], ["P", "1a", 0.0398, 0.8099, 0.2591], ["P", "1a", 0.2512, 0.5102, 0.4677], ["P", "1a", 0.448, 0.2189, 0.9624], ["P", "1a", 0.5347, 0.7955, 0.0449], ["P", "1a", 0.7434, 0.513, 0.5526], ["P", "1a", 0.9562, 0.2188, 0.7533], ["O", "1a", 0.0552, 0.8374, 0.0962], ["O", "1a", 0.0863, 0.3383, 0.2684], ["O", "1a", 0.1139, 0.1947, 0.699], ["O", "1a", 0.1823, 0.6181, 0.6181], ["O", "1a", 0.2321, 0.97, 0.4172], ["O", "1a", 0.2573, 0.0341, 0.9413], ["O", "1a", 0.303, 0.3771, 0.4921], ["O", "1a", 0.3833, 0.8275, 0.0098], ["O", "1a", 0.4113, 0.6869, 0.4491], ["O", "1a", 0.4437, 0.1877, 0.7703], ["O", "1a", 0.4909, 0.4339, 0.1202], ["O", "1a", 0.5069, 0.5888, 0.8864], ["O", "1a", 0.554, 0.8297, 0.2398], ["O", "1a", 0.5835, 0.3247, 0.5565], ["O", "1a", 0.6122, 0.2002, 0.0111], ["O", "1a", 0.6859, 0.6316, 0.5122], ["O", "1a", 0.7352, 0.9882, 0.0734], ["O", "1a", 0.7618, 0.0444, 0.5948], ["O", "1a", 0.8109, 0.401, 0.3889], ["O", "1a", 0.883, 0.8283, 0.3225], ["O", "1a", 0.9078, 0.6823, 0.742], ["O", "1a", 0.9327, 0.1831, 0.9178], ["O", "1a", 0.9876, 0.5778, 0.19], ["O", "1a", 0.9973, 0.4402, 0.826]], "relaxed_in": "r²SCAN+U (U = 1.7 eV on Mn and 1 eV on V)", "starting_structure": "a calculated one from the Materials Project"}, "values": {"electron_mass_mₑ": "over 50", "electron_masses_by_direction_mₑ": {"along a": "over 50", "at 18° from the normal to the ab plane": "over 50", "at 20° from [11−1]": "over 50"}, "electron_density_of_states_mass_mₑ": 16, "effective_density_of_conduction_states_at_300_K_per_cm3": 1.7e+21, "distance_to_the_next_conduction_band_of_its_spin_eV": 0.02, "hole_mass_mₑ": 45, "hole_masses_by_direction_mₑ": {"at 3° from [011]": 19, "at 18° from the normal to the bc plane": "over 50", "at 18° from [01−1]": "over 50"}, "hole_density_of_states_mass_mₑ": 13, "effective_density_of_valence_states_at_300_K_per_cm3": 1.2e+21, "distance_to_the_next_valence_band_of_its_spin_eV": 0.01}, "ground_state": {"method": "r²SCAN+U", "program": "dft", "energy_above_hull_meV_per_atom": 15, "magnetic_order": "antiferromagnetic"}, "notes_on_the_results": {"notes": ["Electrons: 110 mₑ along a, 220 at 18° from the normal to the ab plane and 1100 at 20° from [11−1], with a harmonic mean of 200. Their density-of-states mass, with all bands and valleys, is 16.5 mₑ. At the edge's own wavevector, the next band of its spin lies 0.06 eV higher. Among the states within 0.1 eV of the edge, that vertical distance falls to about 0.02 eV.", "Holes: 18.6 mₑ at 3° from [011], 89 at 18° from the normal to the bc plane and 560 at 18° from [01−1], with a harmonic mean of 44.9. Their density-of-states mass, with all bands and valleys, is 13.0 mₑ. At the edge's own wavevector, the next band of its spin lies 0.14 eV lower. Among the states within 0.1 eV of the edge, that vertical distance falls to about 0.01 eV.", "The gap of these bands, 1.49 eV, is well under HSE06's, 2.69, but HSE06 can overstate the gaps of such compounds, so either may be the nearer.", "The magnetic cell is twice as large as the crystal's primitive cell. That folds the bands, so the next band can be the same one, brought from another wavevector.", "The remaining notes are on the crystal's structure and ground state.", "The crystal's relaxation began in space group R3 with 36 atoms in the primitive cell, and didn't keep that symmetry."], "on_the_method": {"known_error": "We have no test on magnets or on bands as narrow as its electrons' and holes', whose masses depend strongly on the functional and the U, and whose real carriers often hop as small polarons."}}, "run_times": {"this_property": ["r²SCAN+U single point with band energies, 7 runs (72 atoms, 60 k-points, spin-polarised): from 3.0 min (bands at 1 k-point) to 14 min (bands at 160 k-points) on 16 vCPUs (AMD EPYC), summing to 61 min.", "BoltzTraP2, band interpolation and Boltzmann transport (72 atoms, 30 bands, 52 irreducible k-points): 5 s on 4 vCPUs (AMD EPYC).", "Together these used 16 vCPU-hours."]}}